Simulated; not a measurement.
{"formula": "ZnBr2", "space_group": "I4_1/acd", "property": "point defect", "of": {"defect": "In on Zn's site"}, "method": {"name": "r²SCAN+rVV10 supercell at one k-point, searched from several starting structures in PBEsol, corrected for its size, and set against HSE06's band edges", "program": "VASP 6.6.1, with our DFT code for the band edges and the permittivity, and pydefect 0.10.1 for the correction"}, "notes": ["Charges from +1 to −1 were calculated, in a supercell of 48 atoms whose images lie 11.2 Å apart. There, at one mean-value k-point, away from Γ, VASP relaxed twelve defect structures with PBEsol, and then, with r²SCAN+rVV10, the best at each charge that the defect held. A relaxation stops, often at its first step in the second functional, once it is predicted to gain under 4 meV more in the first or 8 meV in the second, and that gain is counted. One that runs out of steps may have up to 50 meV left. The size correction (after Kumagai and Oba) uses a static permittivity of 4.9 to 5.4 by axis.", "The remaining notes are on the crystal's structure and ground state.", "The gap of a halide in r²SCAN+rVV10 is typically 25 to 35% too narrow, by our tests."], "caution": "Some of these results are doubtful; see the notes after them.", "values": {"host_band_gap_eV": 4.51, "stable_charges": [1, 0, -1], "transition_levels": [{"charges": "+1/0", "above_valence_band_eV": 2.8, "below_conduction_band_eV": 1.71}, {"charges": "0/-1", "above_valence_band_eV": 3.16, "below_conduction_band_eV": 1.36}], "formation_energy_with_fermi_level_at_valence_band_top_eV": {"+1": -1.67, "0": 1.14, "-1": 4.3}, "formation_energy_with_fermi_level_in_mid_gap_eV": 0.59, "growth_for_these_energies": {"favours_the_defect": "most", "chemical_potentials_from_elements_at_0_K_eV": {"In": -0.23, "Zn": -0.5}, "in_equilibrium_with": ["solid In₇Br₉ from the Materials Project", "solid InBr₃ from the Materials Project"]}, "unpaired_electrons": {"+1": 0, "0": 1, "-1": 0}, "capture_of_a_carrier": {"charge_before": 0, "captures": "hole", "zero_phonon_line_eV": 2.8, "relaxation_energy_eV": 0.83, "mean_phonon_energy_meV": 19, "huang_rhys_factor": 44.2, "classical_barrier_to_nonradiative_capture_eV": 1.18, "emission_peak_if_radiative_eV": 1.98, "emission_width_at_300_K_eV": 0.5}}, "structure": {"origin_choice": 2, "cell": {"a": 11.204, "c": 21.837}, "sites": [["Zn", "32g", 0.1159, 0.1244, 0.3128], ["Br", "16d", 0, 0.25, 0.0042], ["Br", "16e", 0.2429, 0, 0.25], ["Br", "32g", 0.0082, -0.0015, 0.8755]], "relaxed_in": "r²SCAN+rVV10", "starting_structure": "a measured one from the Crystallography Open Database"}, "ground_state": {"method": "r²SCAN+rVV10", "program": "our DFT code", "energy_above_hull_meV_per_atom": 0, "magnetic_order": "none"}, "notes_on_the_results": {"notes": ["Aligned by the mean electrostatic potential, HSE06's valence-band top lies 0.48 eV below r²SCAN+rVV10's, and its conduction-band bottom 0.30 eV above r²SCAN+rVV10's, whose gap is 3.73 eV with the supercell's settings. Unless it is said below, a deep level stays put while those edges move, so its depth changes by that edge's shift.", "At a charge of +1, it has 4 Br at 2.54 Å, where Zn had 4 Br at 2.41 Å. At a charge of 0, with one unpaired electron and 41% of the atoms' spin on one In, it has 4 Br at 2.71 to 2.74 Å, where Zn had 4 Br at 2.41 Å. At a charge of −1, it has 5 Br at 2.93 to 3.46 Å and 1 Zn at 3.35 Å, where Zn had 4 Br at 2.41 Å, and lies 1.3 Å off the site, and 2 Br atoms have moved 0.7 to 0.8 Å away from the defect's site.", "At a charge of 0 the defect can capture a hole from the valence-band top, which frees 2.80 eV. The atoms then move, by 4.5 amu^½ Å in mass-weighted distance, and give 0.83 eV to phonons, so the emission peaks at 1.98 eV. Of that relaxation, 0.15 eV is the correction for the cell's size, mostly for the ions' polarisation beyond it. The motion and its forces are only those within the cell. By the forces that set off that motion, the phonons' mean energy is 19 meV, and so the Huang–Rhys factor is 44. That makes the band 0.29 eV wide at half its height in the cold, and 0.50 eV at 300 K. The two states' parabolas cross 1.2 eV up, which is the classical barrier to capture without light. Any error in HSE06's gap passes into these energies. Stiff modes rule the phonons' mean energy, so the Huang–Rhys factor is a lower bound. The hole is taken from its band's edge, though by this method it first traps itself in this crystal, by 0.34 eV, which would lower the zero-phonon line by as much. In our tests in GaN, this method's emission peaks were 0.15 to 0.9 eV too low.", "Br₂ is taken as no richer than at 1000 K and 1 bar, and all else is at 0 K. With the Fermi level less than 1.67 eV above the valence-band top, or less than 0.22 eV below the conduction-band bottom, its energy is below zero, so it would form until it had pushed the Fermi level back.", "Only the nearest neighbours are listed, so longer bonds may be left out. HSE06 often makes so wide a gap too narrow, by a few tenths of an eV or, in the widest, by over 2 eV, so levels may lie further from one edge or both than is given, and one just inside the true gap may be missed. The edges' error also passes into the formation energies of charged states, and of those with a shallow or localised carrier.", "Another form of this crystal is 1 meV per atom lower, so this one may be unstable to a distortion that this supercell can't hold."], "on_the_method": {"known_error": "Twenty donors' levels were 0.15 eV from measured ones on average, but the seven deeper than 0.1 eV were 0.4 off and the worst 1.4; formation energies were 0.5 eV off for Schottky and Frenkel pairs, nearly all in halides, and a like calculation of neutral oxygen vacancies was 0.8 eV off."}}, "run_times": {"this_property": ["Our DFT code, r²SCAN single point (48 atoms, 2×2×2 k-mesh): 24 s on 4 vCPUs (AMD EPYC).", "Our DFT code, r²SCAN single point (48 atoms, 32 k-points): 14 s on 16 vCPUs (AMD EPYC).", "Our DFT code, r²SCAN single point with band energies, 3 runs (48 atoms): from 7 s (2×2×2 k-mesh, bands at 3 k-points) to 24 s (2×2×2 k-mesh, bands at 20 k-points) on 16 vCPUs (AMD EPYC), summing to 40 s.", "Our DFT code, HSE06 single point (48 atoms, 9 k-points): 2.9 min on 32 vCPUs (Intel Xeon).", "Our DFT code, r²SCAN DFPT Γ-point phonons, permittivity and Born charges with their ground state (48 atoms, 2×2×2 k-mesh, further k-points of its own for the field's response): 82 s on 16 vCPUs (AMD EPYC).", "pydefect, finite-size charge corrections, 13 runs: 2 s each on 4 vCPUs, summing to 26 s.", "Its runs, timed or not, include those on the perfect crystal, and any on an element, but not those behind its hull of competing phases."]}}